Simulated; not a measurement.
{"step": "Rh(C2H4)2(Cp)* → Rh(C2H4)(Cp)* + C2H4*", "abbreviations": {"Cp": "cyclopentadienyl, C5H5"}, "face": "Rh(100)", "about": "Part of a network of reactions for the thermal atomic layer deposition of Rh on itself. The slab was cut from the crystal at rev-vdW-DF2's lattice (a = 3.811 Å), and is 7.6 Å thick, with its lowest 60% of atoms held. In rev-vdW-DF2 its surface energy is 14% above that of the lowest face that was tried, (111). In rev-vdW-DF2's tests of this slab with Cl, CO and an adatom, a finer k-mesh than the energies' moved an energy of adsorption by up to 0.01 eV (0.6%), a wider cell (where the site was the same) by 0.007 eV (0.4%), and more held layers by 0.02 eV (1.1%), where the percentages are of those energies' mean size.", "method": "Plane-wave PAW DFT in our DFT code. rev-vdW-DF2 made the structures and vibrations, from starts that learned potentials proposed, and r²SCAN+rVV10, optB88-vdW and RPBE are single points on those structures. optB88-vdW is close kin to rev-vdW-DF2, so their agreement shows little, and RPBE has no dispersion, so it binds large fragments too weakly. A star marks what is adsorbed. Each fragment is alone in its cell on a clean face, where a film that grows is crowded and rough. Energies are electronic, with no zero-point energy unless they say so. The slab is Rh125, with its lowest 75 atoms held, in a cell of 1.82 nm² by 25 Å, with a dipole correction. Its k-mesh is 2×2 shifted for structures and 3×3 shifted for energies, which are extrapolated from a Gaussian smearing of 0.2 eV. Each energy had a search for lower electronic states. rev-vdW-DF2's also tested for a magnet, and the other methods have spin only where it found one. Wavenumbers are with the slab held still, so by the reduced mass the stretch of a bond to one of its atoms is too low, by up to about half where that atom is much the lighter. Reactants and products are each at their lowest found, and apart, from runs that aren't among those timed here. For a metal complex that any cycle doses, a whole silane, H2, O2, O3 and N2O, that is only among the forms in which it lands from the gas. Free molecules and solids were relaxed in rev-vdW-DF2 too, in cells and meshes of their own, and each method has one cutoff for them and the slab. Atoms count as bonded within 1.22 times the sum of their covalent radii plus 0.1 Å, and hollows of different stacking aren't told apart.", "search": "The learned potential PET-MAD began 32 scans, and refined the lowest, which it also tried at 24 other places. Another learned potential climbed from 32 copies of the lowest tops. DFT tried 2 of the lowest paths, and a lower one may exist. Moves between sites and conformers are taken to be faster than the step. One calculator jumped between all these structures, which is the likely cause of any warning on its trajectory's energy.", "known_errors": ["Against 15 barriers of small molecules on Ru, Rh, Ir and NiAl, derived from measurements (three are those of functionals that match molecular beams, one of them RPBE), the mean absolute error was 0.41 eV (46% of the mean size) in rev-vdW-DF2, 0.50 (55%) in r²SCAN+rVV10, 0.35 (39%) in optB88-vdW and 0.16 (18%) in RPBE. On average rev-vdW-DF2 put the 7 from the gas 0.56 eV (77%) too low, the 5 splittings on the surface 0.29 eV (31%) too low and the 3 recombinations 0.28 eV (22%) too high. In rev-vdW-DF2, 29 differences between them of over 0.2 eV (0.87 on average) were 58% off, and 86% had the right sign. So rev-vdW-DF2 missed our pass mark (0.2 eV and 25%, with differences under 50% off and 85% right in sign). RPBE met it. Trends between faces are barely tested. No measured case had a halogen, a precursor or a large ligand, or was on Mo or a silicide.", "In all 26 whole reactions that were checked against tabulated enthalpies (of metal halides, carbonyls and RuO₄), all four methods put the way from the gaseous precursor to the film too far uphill, by a mean 1.6 to 1.9 eV a molecule (47% to 57% of the mean size). Their spread doesn't show this error, and how it's shared among the steps is unknown.", "A random 162 steps were searched again on PET-MAD alone, about three times as hard and from another seed. In rev-vdW-DF2 its top was over 0.1 eV lower (about 14% of a typical barrier) in 24, and that much higher in 11. Only 10 of the lower ones were converged saddles that lead to the products, and those were at most 0.5 eV lower.", "As a test of the program alone, VASP made r²SCAN+rVV10 single points on the same structures for 1099 steps of smaller fragments without spin. Its barriers differed from our DFT code's by a mean 0.004 eV (0.6% of their mean size), and by at most 0.03."], "outcome": "The top is a saddle that was converged on DFT's forces, with a negative curvature along its mode. DFT relaxations from its two sides gave the structures before and after it. Those could stop at 0.05 eV/Å, so either may be a shelf and no true minimum. The Rh–C distance is already 2.56 Å in the minimum before this saddle, which is past what counts as a bond. ", "top_above_the_reactants_eV": {"r²SCAN+rVV10": 0.01, "RPBE": 0.23}, "top_above_the_free_molecule_eV": {"rev-vdW-DF2": -3.38, "r²SCAN+rVV10": -4.06, "optB88-vdW": -3.22, "RPBE": -0.51, "range": "3.55 eV, 127% of their mean size (0.84 eV without RPBE)", "signs": "agree"}, "reaction_energy_eV": {"rev-vdW-DF2": -0.97, "r²SCAN+rVV10": -1.02, "optB88-vdW": -0.99, "RPBE": -0.92, "range": "0.10 eV, 10% of their mean size (0.05 eV without RPBE)", "signs": "agree"}, "rates": {"about": "By transition-state theory, at kT/h over the highest in free energy of the top and the two sides, with no tunnelling, diffusion or count of equivalent paths. Where two fragments meet, a constant is per site, and is to be multiplied by both coverages. The adsorbate's atoms vibrate harmonically on a rigid slab, with imaginary modes and those under 50 cm⁻¹ raised to that, which understates the entropy of what is loosely bound.", "°C": [200, 300, 400], "forward": {"rev-vdW-DF2_zero_point_change_to_the_top_eV": -0.09, "rev-vdW-DF2_prefactor_over_the_top_at_300_°C_per_s": "2.2e+12", "log10_rate_constant_per_s": {"rev-vdW-DF2": [12.9, 12.9, 12.8], "r²SCAN+rVV10": [13.0, 13.0, 12.9], "optB88-vdW": [12.9, 12.8, 12.8], "RPBE": [10.8, 11.1, 11.3], "range": [2.2, 1.9, 1.6], "range_without_RPBE": [0.1, 0.2, 0.1]}}, "backward": {"rev-vdW-DF2_zero_point_change_to_the_top_eV": -0.03, "rev-vdW-DF2_prefactor_over_the_top_at_300_°C_per_s": "1.5e+12", "log10_rate_constant_per_s": {"rev-vdW-DF2": [1.9, 3.7, 5.0], "r²SCAN+rVV10": [1.4, 3.4, 4.7], "optB88-vdW": [1.6, 3.5, 4.8], "RPBE": [0.3, 2.4, 3.9], "range": [1.6, 1.3, 1.1], "range_without_RPBE": [0.5, 0.3, 0.3]}}, "from_the_gas": {"about": "Of an ideal gas that is trapped at every collision, and then either leaves or takes this step, on 15 sites a nm².", "collisions_per_site_and_s_at_10_Pa": [5400.0, 4900.0, 4500.0], "log10_chance_per_collision": {"rev-vdW-DF2": [0.0, 0.0, 0.0], "r²SCAN+rVV10": [0.0, 0.0, 0.0], "optB88-vdW": [0.0, 0.0, 0.0], "RPBE": [0.0, -0.2, -0.7], "range": [0.0, 0.2, 0.7], "range_without_RPBE": [0.0, 0.0, 0.0]}}}, "in_rev-vdW-DF2": {"apart": {"Rh(C2H4)2(Cp)*": "Rh to 4 Rh; C to 2 Rh (×2); H to 1 Rh; C to 1 Rh (×4)", "Rh(C2H4)(Cp)*": "Rh to 4 Rh; C to 1 Rh (×7)", "C2H4*": "C to 1 Rh (×2)"}, "along_the_path": {"before": {"eV_against_the_top_on_the_structures_mesh": -0.4, "parting_Rh1–C8_Å": 2.56, "bonded": "Rh to 4 Rh; C to 1 Rh (×8)"}, "top": {"eV_against_the_top_on_the_structures_mesh": 0.0, "parting_Rh1–C8_Å": 2.72, "bonded": "Rh to 4 Rh; C to 1 Rh (×7); C to 2 Rh"}, "after": {"eV_against_the_top_on_the_structures_mesh": -0.33, "parting_Rh1–C8_Å": 3.22, "bonded": "Rh to 4 Rh; C to 2 Rh (×3); H to 1 Rh (×3); C to 1 Rh (×4)"}}, "at_the_top": {"bonds_to_the_slab_Å": {"Rh1–Rh(s)": [2.54, 2.57, 2.61, 2.68], "C2–Rh(s)": [2.43], "C5–Rh(s)": [2.23, 2.37], "C8–Rh(s)": [2.13], "C11–Rh(s)": [2.12], "C14–Rh(s)": [2.27], "C18–Rh(s)": [2.26], "C20–Rh(s)": [2.1], "C22–Rh(s)": [2.09]}, "own_bonds_Å": {"Rh1–C2": 2.15, "C2–C5": 1.46, "C8–C11": 1.47, "Rh1–C16": 2.03, "C14–C16": 1.47, "C16–C18": 1.49, "C18–C20": 1.48, "C14–C22": 1.48, "C20–C22": 1.48}, "bader_charge_e": -0.46, "bader_charges_e": {"Rh1": 0.2, "C2": -0.14, "C5": -0.19, "C8": -0.12, "C11": -0.11, "C14": -0.1, "C16": -0.1, "C18": -0.1, "C20": -0.1, "C22": -0.1}, "work_function_eV": {"clean": 5.37, "with_it": 4.48}, "d_band_centre_of_the_bonded_atoms_when_clean_eV": -1.69, "largest_move_of_a_slab_atom_Å": 0.23, "wavenumbers_cm-1": "177i 69 88 109 120 122 129 144 156 166 180 191 292 296 323 380 389 443 457 493 536 559 583 679 692 736 739 743 786 790 843 867 887 888 894 909 911 924 944 980 997 1009 1013 1044 1101 1140 1178 1188 1214 1221 1266 1302 1323 1328 1360 1385 2626 2783 2818 2858 2887 2921 2931 2987 2999 3005 3024 3049 3063", "structure_Å": "Rh1 0.00 0.00 1.79; C2 -1.47 -1.37 2.55; H3 -1.53 -0.55 3.30; H4 -0.93 -2.25 2.93; C5 -2.74 -1.68 1.91; H6 -3.05 -2.73 2.00; H7 -3.56 -0.96 2.16; C8 1.94 -1.88 2.07; H9 3.00 -1.62 2.22; H10 1.33 -1.27 2.80; C11 1.65 -3.32 2.08; H12 0.69 -3.62 2.54; H13 2.48 -3.97 2.41; C14 1.29 2.65 2.19; H15 2.28 2.49 2.62; C16 0.14 1.84 2.65; H17 0.20 1.42 3.67; C18 -1.08 2.57 2.23; H19 -2.03 2.37 2.73; C20 -0.69 3.97 2.00; H21 -1.25 4.78 2.49; C22 0.80 4.02 1.98; H23 1.32 4.86 2.46; Rh(s) -1.47 -1.29 0.12; Rh(s) -1.36 1.57 0.22; Rh(s) 1.44 -1.24 0.11; Rh(s) 1.43 1.60 0.18; Rh(s) -4.10 -1.18 0.03; Rh(s) 1.38 -3.86 0.05; Rh(s) -1.32 4.22 0.01; Rh(s) 1.36 4.24 -0.02"}}, "notes": ["Whatever has over nine atoms other than H is in a wider cell than the rest. Each energy is taken against its own cell's clean slab."], "doubts": ["Some of these results are doubtful; see the notes after them."], "notes_on_the_results": {"doubts": ["Rh(C2H4)2(Cp)* has a ring that lies on the slab, and holds its Rh by only one carbon, so it's well on the way to splitting.", "Rh(C2H4)(Cp)* is 0.37 eV higher in rev-vdW-DF2 in the lowest pose found with no bond past the usual limit.", "Rh(C2H4)(Cp)* has a pose 0.18 eV lower in rev-vdW-DF2 that counts as broken, though its Rh–C distance is only 2.74 Å, so its energy depends on where a bond is taken to end."]}, "run_times": ["a search for a fragment's poses with the learned potential PET-MAD (148 atoms): 2,364 s on 16 vCPUs (Intel Xeon).", "a search for a step's saddles with the learned potential PET-MAD (148 atoms): 3,826 s on 16 vCPUs (AMD EPYC).", "rev-vdW-DF2 search for a saddle and its ends in our DFT code, with the learned potential PET-MAD choosing the steps, 3 runs (148 atoms): 459 to 8,095 s each on 16 vCPUs (AMD EPYC, Intel Xeon).", "rev-vdW-DF2 relaxation of a slab in our DFT code (125 atoms): 209 s on 16 vCPUs (Intel Xeon).", "a run of our DFT code that needed more memory, 2 runs (125 to 148 atoms): 292 to 912 s each on 16 vCPUs (AMD EPYC, Intel Xeon).", "rev-vdW-DF2 single point on a slab in our DFT code, with a search for lower electronic states, 2 runs (125 to 148 atoms): 531 to 1,073 s each on 32 vCPUs (Intel Xeon).", "r²SCAN+rVV10 single point on a slab in our DFT code, with a search for lower electronic states, 2 runs (125 to 148 atoms): 535 to 561 s each on 16 vCPUs (AMD EPYC, Intel Xeon).", "optB88-vdW single point on a slab in our DFT code, with a search for lower electronic states, 2 runs (125 to 148 atoms): 151 to 181 s each on 16 vCPUs (AMD EPYC).", "RPBE single point on a slab in our DFT code, with a search for lower electronic states, 2 runs (125 to 148 atoms): 278 to 285 s each on 16 vCPUs (Intel Xeon).", "rev-vdW-DF2 single point on a slab in our DFT code, with a search for lower electronic states (125 atoms): 210 s on 16 vCPUs (Intel Xeon).", "searches for saddles and their ends with a learned potential, and not DFT (148 atoms): 40 s on one shared H100.", "rev-vdW-DF2 relaxation of a held top in our DFT code, with the learned potential PET-MAD choosing the steps (148 atoms): 396 s on 16 vCPUs (Intel Xeon).", "rev-vdW-DF2 force constants of an adsorbate by finite differences in our DFT code, 4 runs (148 atoms): 1,374 to 3,751 s each on 16 vCPUs (AMD EPYC, Intel Xeon)."]}